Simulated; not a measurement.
{"formula": "La2CuCoO6", "space_group": "R-3", "property": "refractive index and optical absorption", "method": {"name": "r²SCAN+U by independent particles, moved to HSE06's gap, without excitons, local fields, phonons or spin–orbit coupling", "program": "dft", "known_error": "We have no test on magnets, and in our tests on 54 other crystals with direct gaps over 1.2 eV, it missed the refractive index measured below the gap by 3% on average."}, "notes": ["In a magnet one shift for all transitions is crude, and those within an ion's own shell, which colour many such crystals, are missing. r²SCAN+U misplaces the f levels of La, so the transitions from or to them are unreliable.", "The onsets share the error of HSE06's gap. In our tests on 44 magnetic insulators of 3d metals, HSE06 missed the measured gap, mostly an edge of absorption, by 0.7 eV on average, and was usually too wide.", "Coordinates of k are in the reciprocal axes of the conventional cell.", "The remaining notes are on the crystal's structure and ground state.", "r²SCAN binds monovalent Cu in oxides too weakly against divalent Cu and the metal, by about 0.1 eV for each Cu atom in our test against measurement. So it makes Cu₂O unstable against CuO and Cu, though the real one is stable.", "r²SCAN+U can choose the wrong magnetic order, or give one to a crystal that really has none."], "caution": "The crystal's structure or ground state is in some doubt; see the notes after the results.", "structure": {"cell": {"a": 5.54, "c": 13.146}, "sites": [["La", "6c", 0, 0, 0.2498], ["Cu", "3a", 0, 0, 0], ["Co", "3b", 0, 0, 0.5], ["O", "18f", -0.0001, 0.4405, 0.2491]], "relaxed_in": "r²SCAN+U (U = 2.3 eV on Co)", "starting_structure": "a calculated one from the Alexandria database"}, "values": {"refractive_index_at_long_wavelengths": 2.86, "electronic_permittivity": 8.19, "refractive_index_at_589_nm": 4.23, "refractive_index_at_589_nm_by_polarisation": {"across c": 4.27, "along c": 4.15}, "birefringence_at_long_wavelengths": 0.019, "birefringence_at_589_nm": 0.125, "abbe_number": null, "onset_of_direct_absorption_at_1_per_μm_eV": 2.12, "onset_above_band_gap_eV": 0.51, "onset_of_direct_absorption_at_10_per_μm_eV": 2.2, "direct_absorption_at_589_nm_per_μm": 0, "efficiency_of_an_ideal_solar_cell_0.5_μm_thick_by_direct_absorption_percent": 14.4}, "ground_state": {"method": "r²SCAN+U", "program": "dft", "energy_above_hull_meV_per_atom": 3, "magnetic_order": "ferrimagnetic"}, "notes_on_the_results": {"notes": ["Every transition is moved up by 1.05 eV, which makes the least direct gap 2.11 eV, as in HSE06. The band gap in HSE06 is 1.61 eV, and without phonons nothing is absorbed between the two.", "The transition across r²SCAN+U's least direct gap, at the zone-boundary point k = (0.5, 0, 0.5), is weak: its Kane energy 2|p|²/m is 0.64 eV, as a mean over polarisations (0.95 across c and 0.01 along c). The first transition at that point whose mean Kane energy is 1 eV or more lies 0.12 eV higher. But absorption is strong just above that gap, so the transition across the least direct gap doesn't describe the edge.", "The polarisations' onsets lie close together: their spread, from where one reaches 1 per μm to where all do, is 0.06 eV.", "Up to 9 eV, the mean ε₂, smoothed, has peaks of 16 at 2.4 eV, 5.6 at 4.5 eV and 3.9 at 7.3 eV.", "The mean index doesn't rise from 656 nm to 486, where it is 3.57 and 3.23, so it has no Abbe number.", "Sunlight (AM1.5G) offers 25.1 mA/cm² above the band gap of 1.61 eV, of which a film 500 nm thick on a mirror, with no reflection at its front, absorbs 12.1 by direct transitions. With only the radiative loss of a perfect absorber with that gap, a film's efficiency would be 14.4%. With so indirect a gap a real film also absorbs with a phonon's help, as silicon does, and could be far more efficient.", "The remaining notes are on the crystal's structure and ground state.", "The crystal has moments on Cu, which has no U, and in our tests on such compounds the gap in r²SCAN+U was typically a third of HSE06's."]}, "run_times": {"this_property": ["HSE06 single point with band energies (10 atoms, 4×4×4 k-mesh, bands at 1 k-point, spin-polarised): 33 s on 16 vCPUs (AMD EPYC).", "r²SCAN+U single point with independent-particle optics, 2 runs (10 atoms, 7×7×7 k-mesh, spin-polarised): 98 s (1 k-point for the optics, 43 empty bands) and 12 min (57 empty bands) on 4 vCPUs (AMD EPYC).", "Together these used 62 vCPU-minutes."]}}